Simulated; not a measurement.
{"formula": "Sc5TiZn4", "space_group": "P4/mmm", "property": "relaxed structure and formation energy", "method": {"name": "r²SCAN", "program": "dft", "known_error": "On alloys and other crystals with few anions or none in our tests, it missed measured formation enthalpies by 0.05 eV per atom and volumes by 1.5% on average. Its competing phases and elements may have used any of our builds. Put on one zero, their energies agreed within 0.13 meV per atom in nine of ten, but about one magnetic run in fifty ended in another state."}, "notes": ["A learned potential took the relaxation's first steps, and DFT finished it. No distortion of lower symmetry was looked for, except any that an order of spins or orbitals brings, so the crystal may be unstable against one.", "The hull is built from a list of measured and predicted phases of these elements, in the same method. Most of those were relaxed by a learned potential and then loosely by DFT, which in a few left the potential's cell as it was.", "In our tests the cohesive energies of 22 transition metals missed by 0.4 eV per atom on average, and a compound carries its elements' errors in proportion.", "The states at the Fermi level are averaged over about 0.1 eV.", "A label such as Sc1 counts that element's sites, in the structure's order.", "The formation energy is relative to hcp Sc (ferromagnetic in r²SCAN, unlike the real metal; the moments lower that metal by about 40 meV per Sc atom), ω-Ti (lower in r²SCAN than its usual form) and hcp Zn.", "Our list of phases has no other structure of this formula, so none was compared.", "r²SCAN can give a metal moments that are too large, or that the real one lacks, and can choose the wrong order."], "values": {"formation_energy_eV_per_atom": -0.301, "energy_above_hull_meV_per_atom": 32, "cohesive_energy_eV_per_atom": 3.37, "band_gap_eV": 0.0, "states_at_fermi_level_per_eV_per_atom": 0.69, "unenhanced_sommerfeld_coefficient_mJ_per_K2_per_mol_of_atoms": 1.63, "density_g_per_cm3": 4.65, "volume_Å3_per_atom": 19.07, "magnetic_order": "antiferromagnetic", "kind_of_order_is_decided_in_this_method": true, "net_moment_μB_per_formula_unit": 0.0, "dimensions_of_bonding": 3, "is_polar": false, "nearest_neighbours_Å": {"Sc–Zn": 2.87, "Sc–Ti": 3.06}, "neighbours": {"Sc1": "8 Zn at 2.87 Å and 6 Sc (4 at 3.29 and 2 at 3.37 Å)", "Sc2": "8 Zn (4 at 2.88 and 4 at 2.90 Å) and 6 Sc (4 at 3.29, 1 at 3.37 and 1 at 3.43 Å)", "Sc3": "4 Zn at 2.89 Å, 4 Ti at 3.06 Å and 5 Sc (4 at 3.29 and 1 at 3.43 Å)", "Ti": "8 Sc at 3.06 Å and 4 Ti at 3.29 Å", "Zn1": "8 Sc (4 at 2.87 and 4 at 2.88 Å) and 6 Zn (4 at 3.29, 1 at 3.36 and 1 at 3.42 Å)", "Zn2": "8 Sc (4 at 2.89 and 4 at 2.90 Å) and 4 Zn at 3.29 Å"}, "shortest_distances_of_other_pairs_Å": {"Ti–Zn": 3.69}, "lowest_mixture_of_other_formulas": [{"formula": "ScZn", "space_group": "Pm-3m", "share_of_atoms": 0.6, "formation_energy_eV_per_atom": -0.407, "structure_is_from": "the Materials Project"}, {"formula": "Sc2Zn", "space_group": "Pnma", "share_of_atoms": 0.3, "formation_energy_eV_per_atom": -0.295, "structure_is_from": "OQMD"}, {"formula": "Ti", "share_of_atoms": 0.1}], "energy_above_that_mixture_meV_per_atom": 32}, "structure": {"cell": {"a": 3.293, "c": 17.582}, "sites": [["Sc", "1a", 0, 0, 0], ["Sc", "2g", 0, 0, 0.1918], ["Sc", "2g", 0, 0, 0.3869], ["Ti", "1d", 0.5, 0.5, 0.5], ["Zn", "2h", 0.5, 0.5, 0.0956], ["Zn", "2h", 0.5, 0.5, 0.29]], "relaxed_in": "r²SCAN", "before_relaxation": {"source": "a calculated one from the Alexandria database", "space_group": "P4/mmm", "cell": {"a": 3.259, "c": 18.075}, "sites": [["Sc", "1a", 0, 0, 0], ["Sc", "2g", 0, 0, 0.1913], ["Sc", "2g", 0, 0, 0.3902], ["Ti", "1d", 0.5, 0.5, 0.5], ["Zn", "2h", 0.5, 0.5, 0.0959], ["Zn", "2h", 0.5, 0.5, 0.2899]]}}, "run_times": {"relaxation_and_ground_state": ["The learned potential PET-MAD, first guess at the structure, which DFT may not use (10 atoms): 12 s on 4 vCPUs (AMD EPYC).", "r²SCAN single point, 11 runs (10 atoms): from 12 s (288 k-points, light settings) to 27 s (50 k-points, spin-polarised) on 4 vCPUs (AMD EPYC), summing to 4.1 min.", "r²SCAN single point, 5 runs (20 atoms, spin-polarised): from 14 s (144 k-points, light settings) to 32 s (256 k-points) on 16 vCPUs (AMD EPYC), summing to 1.7 min.", "r²SCAN relaxation, 3 runs: from 11 s (10 atoms, 256 k-points, 4 steps) to 28 s (20 atoms, 128 k-points, spin-polarised, 5 steps) on 16 vCPUs (AMD EPYC), summing to 52 s.", "r²SCAN single point with band energies (20 atoms, 256 k-points, bands at 91 k-points, spin-polarised): 58 s on 16 vCPUs (AMD EPYC).", "Together these used 74 vCPU-minutes."]}}